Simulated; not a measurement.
{"material": "amorphous SiO₂/largely crystalline HfO₂ with an oxide layer of 50% Al and 50% Y", "family": "dipole layers between amorphous silica and largely crystalline hafnia", "design": {"dopant": "Y", "codopant": "Al", "share": 50}, "added_cations_1e14_per_cm2": {"Al": 3.63, "Y": 3.63}, "method": "Learned potentials made this structure. NEP89 quenched the two films, and PET-MAD relaxed them, and then, with every mass set to 25 u, melted the middle of the stack at 5000 K, held it at 3200 K for 4.5 ps, cooled it to 1400 K in 9 ps and then to 100 K, and relaxed it. r²SCAN at 500 eV (PAW, Γ point, dipole correction) then relaxed it for up to 12 steps, towards 0.12 eV/Å. Atoms tagged 0 stayed where the potentials put them, and those tagged 2 moved as one body. The undoped stacks' and crystalline oxides' values were calculated beforehand in the DFT code, with the same PAW files. A threshold shift is the vacuum step of a blank, which is the same stack with a layer of HfO₂, less this stack's.", "check_against_measurements": "This method missed its check: for six elements, differences between mean shifts were 0.32 V off, where 0.25 was allowed and predicting no change gives 0.44. That supports a large change's direction, and not its size. The other quantities are unchecked. Measured with Al alone, in other stacks: +40 mV for each 10¹⁴/cm² (Suarez-Segovia et al., IEEE Electron Device Letters), and +0.12 V for 0.56 nm of its oxide (Zheng et al., IEEE Transactions on Electron Devices, 2022). Measured with Y alone, in other stacks: −0.14 V for 0.1 nm of its oxide, and −0.22 V for 0.7 nm (Zheng et al., IEEE Transactions on Electron Devices, 2022).", "limits": "There is no silicon channel, gate metal or fixed charge, and the layer was put at the interface by hand. The potentials have no explicit long-range electrostatics. PET-MAD's energies favour large dipoles more than r²SCAN's do, so it probably exaggerates differences between layers. The slab's free faces can set its gap. The melt's height is fixed by an assumed volume for each oxide, which the added thickness mostly repeats.", "note": "This is one small glass. Its step scatters from glass to glass by 0.6 to 1.2 V, depending on the layer, so only the mean of many is a prediction. A state's shares are as the DFT code divides it among the atoms, and another division would give other shares.", "zero_of_the_shifts": "The blank only adds HfO₂ to HfO₂, which should shift nothing, yet its vacuum step lies 0.26 ± 0.05 V from that of the stack with no layer, for an unknown cause. So the zero of these shifts is unsure by about that much, and those from the blank were mostly more negative than the measured ones. This layer's mean shift is negative from the blank and positive from the stack with no layer, so the calculation doesn't show which way it moves a threshold.", "threshold_shift_of_all_cells_V": {"mean": -0.181, "standard_error": 0.07, "cells": 128, "mean_from_the_stack_with_no_layer": 0.084}, "r2SCAN": {"vacuum_step_hafnia_less_silica_eV": -1.93, "slab_gap_eV": 3.533, "highest_filled_state_shares": {"O": 0.95, "Si": 0.05, "Hf": 0.0, "Al": 0.0, "Y": 0.0}, "lowest_empty_state_shares": {"O": 0.39, "Si": 0.0, "Hf": 0.6, "Al": 0.0, "Y": 0.0}, "threshold_shift_V": 0.089, "largest_force_left_eV_per_angstrom": 0.336, "dopants": {"Al": {"effective_coordination_number": 4.33, "oxygen_bond_angstrom": 1.805, "share_of_its_oxygens_on_Si": 0.15, "share_of_its_oxygens_on_Hf": 0.77}, "Y": {"effective_coordination_number": 4.43, "oxygen_bond_angstrom": 2.218, "share_of_its_oxygens_on_Si": 0.61, "share_of_its_oxygens_on_Hf": 0.5}}, "Si_O_Si_bridges": 40, "oxygens_on_one_Si": 15, "O_O_bonds": 0}, "structure_from_the_learned_potentials": {"cell_angstrom": [10.5, 10.5, 29.0], "elements": "O Si O Si O O Si Si O Si O Si O O O O Si O O O O Si Si O O O Si O O O O O Si O O O O Si O O O O Si O O Si Si Si O O O Si O O Si O O O O O O Si Si O O O O O Si Si Si Si O Hf O O Hf O O O Hf Hf O O O Hf O Hf O Hf O O Hf O O O O Hf O O O O O Hf Hf O O Hf Hf O O Hf Hf O Hf O O Hf O O O O O O O O Hf O Hf O Hf O O O O O O Hf O O O Hf Hf Hf O O O O Al O Y O Al O O Al Al Y O Y O O O Y", "tags": "00111000011111000101011110011001010101110110101111110011011000000000001111222222211212111121222212111111212122222222212111122221112212121111211111111111111111111111", "positions_angstrom": [[10.264, 2.8, 5.411], [2.263, 7.018, 6.956], [3.489, 4.746, 12.696], [0.738, 7.254, 15.421], [3.423, 6.978, 11.172], [3.798, 2.827, 8.2], [10.419, 5.594, 7.451], [8.931, 3.667, 5.92], [3.517, 6.931, 5.952], [4.304, 5.558, 11.647], [5.215, 3.099, 10.539], [3.79, 3.277, 9.752], [8.202, 4.497, 11.62], [7.211, 9.25, 10.2], [2.628, 7.058, 8.536], [5.298, 7.05, 7.776], [6.586, 6.3, 8.368], [3.65, 10.233, 15.089], [7.691, 7.498, 8.434], [8.141, 7.025, 11.09], [1.378, 5.684, 6.772], [3.336, 8.688, 11.189], [7.558, 0.73, 16.245], [8.937, 2.573, 9.844], [0.194, 0.517, 10.663], [4.754, 1.205, 6.259], [3.985, 2.627, 6.596], [5.517, 0.574, 10.794], [4.499, 8.932, 10.113], [5.816, 10.239, 8.23], [1.142, 0.468, 6.041], [0.503, 8.428, 16.536], [9.658, 3.0, 8.481], [4.983, 1.798, 12.977], [2.437, 2.69, 6.048], [10.153, 10.37, 13.241], [10.167, 6.987, 8.228], [7.226, 5.715, 11.182], [3.832, 5.038, 9.985], [7.151, 9.19, 13.52], [7.506, 3.908, 5.134], [1.815, 8.916, 10.711], [5.799, 9.865, 9.791], [3.308, 9.922, 7.351], [1.691, 1.205, 12.738], [5.055, 7.336, 6.189], [0.557, 9.624, 9.92], [8.302, 8.09, 9.837], [6.502, 5.522, 9.761], [7.325, 2.087, 11.851], [9.73, 8.759, 10.056], [0.172, 0.968, 12.2], [1.452, 8.335, 6.447], [1.031, 9.946, 8.448], [2.462, 6.158, 9.891], [2.549, 2.777, 10.562], [5.306, 8.948, 5.966], [1.351, 5.44, 10.716], [5.833, 5.846, 12.071], [5.923, 6.235, 5.324], [10.247, 4.506, 8.633], [1.723, 9.815, 7.026], [6.281, 4.722, 5.895], [6.855, 5.044, 7.384], [4.933, 3.802, 5.967], [8.547, 2.899, 7.303], [9.44, 5.187, 6.23], [0.447, 2.175, 7.896], [0.943, 2.064, 6.326], [4.836, 10.209, 6.924], [5.718, 1.961, 11.593], [8.579, 2.938, 11.361], [1.86, 3.139, 19.171], [0.782, 9.42, 18.219], [0.576, 6.449, 23.803], [0.571, 8.891, 23.865], [9.326, 2.503, 23.442], [2.322, 6.498, 21.844], [4.072, 6.448, 23.801], [2.323, 1.251, 21.86], [2.322, 7.744, 23.433], [3.785, 4.24, 18.394], [7.639, 5.348, 20.089], [9.322, 9.223, 22.051], [4.321, 2.33, 18.875], [5.825, 2.503, 23.442], [4.071, 0.112, 20.278], [5.901, 1.347, 19.743], [8.781, 1.339, 15.353], [2.29, 6.762, 19.766], [5.82, 6.502, 21.844], [2.633, 0.205, 18.1], [0.575, 5.086, 22.326], [2.323, 3.969, 22.045], [7.574, 8.891, 23.866], [0.574, 3.648, 23.861], [7.53, 0.049, 20.139], [9.323, 7.747, 23.435], [5.535, 0.056, 18.156], [4.13, 7.762, 20.15], [5.695, 8.021, 18.114], [5.501, 5.168, 18.203], [9.655, 3.314, 19.182], [7.333, 9.302, 18.367], [4.073, 10.337, 22.342], [0.324, 4.052, 16.861], [9.326, 6.499, 21.847], [9.401, 7.1, 19.818], [7.574, 10.339, 22.345], [5.825, 3.973, 22.047], [7.575, 1.206, 23.819], [2.324, 2.501, 23.443], [0.573, 10.338, 22.343], [9.327, 3.969, 22.043], [7.577, 5.085, 22.324], [0.577, 1.204, 23.819], [4.071, 8.889, 23.863], [9.234, 1.377, 19.423], [4.075, 1.203, 23.818], [7.842, 1.019, 17.838], [3.958, 5.238, 20.222], [0.597, 0.37, 20.101], [9.319, 9.01, 18.626], [5.824, 9.227, 22.055], [7.577, 3.648, 23.857], [5.824, 1.255, 21.86], [5.823, 7.745, 23.433], [1.842, 6.103, 15.497], [1.941, 10.064, 14.018], [1.329, 0.708, 15.521], [4.073, 5.085, 22.326], [2.322, 9.224, 22.052], [7.485, 7.81, 19.793], [9.324, 1.25, 21.861], [0.7, 8.072, 19.911], [7.572, 6.45, 23.797], [2.484, 8.174, 18.208], [2.381, 1.381, 19.757], [0.603, 5.446, 20.27], [9.799, 5.99, 18.231], [4.073, 3.646, 23.859], [0.031, 2.05, 15.977], [4.111, 9.152, 18.742], [5.82, 6.52, 19.643], [3.538, 9.291, 12.652], [10.458, 1.023, 17.766], [0.932, 8.249, 14.123], [3.204, 3.469, 16.512], [1.83, 4.396, 15.814], [7.3, 2.692, 19.682], [5.405, 10.316, 13.742], [1.084, 3.364, 14.574], [0.601, 4.415, 18.765], [8.066, 4.321, 17.119], [9.936, 2.484, 12.208], [9.4, 5.3, 16.668], [8.007, 4.1, 18.861], [3.992, 1.317, 16.544], [7.749, 9.57, 16.293], [1.67, 3.657, 12.317], [2.149, 5.447, 18.22], [6.087, 1.086, 15.67], [9.722, 6.521, 15.384], [8.925, 8.96, 14.417]]}, "structure_after_r2SCAN": {"cell_angstrom": [10.5, 10.5, 29.0], "elements": "O Si O Si O O Si Si O Si O Si O O O O Si O O O O Si Si O O O Si O O O O O Si O O O O Si O O O O Si O O Si Si Si O O O Si O O Si O O O O O O Si Si O O O O O Si Si Si Si O Hf O O Hf O O O Hf Hf O O O Hf O Hf O Hf O O Hf O O O O Hf O O O O O Hf Hf O O Hf Hf O O Hf Hf O Hf O O Hf O O O O O O O O Hf O Hf O Hf O O O O O O Hf O O O Hf Hf Hf O O O O Al O Y O Al O O Al Al Y O Y O O O Y", "tags": "00111000011111000101011110011001010101110110101111110011011000000000001111222222211212111121222212111111212122222222212111122221112212121111211111111111111111111111", "positions_angstrom": [[10.264, 2.8, 5.411], [2.263, 7.018, 6.956], [3.753, 4.822, 12.635], [1.192, 7.643, 15.155], [3.712, 7.053, 11.106], [3.798, 2.827, 8.2], [10.419, 5.594, 7.451], [8.931, 3.667, 5.92], [3.517, 6.931, 5.952], [4.596, 5.642, 11.614], [5.408, 3.004, 10.411], [3.957, 3.276, 9.738], [8.42, 4.598, 11.58], [8.007, 9.377, 9.74], [2.628, 7.058, 8.536], [5.298, 7.05, 7.776], [6.586, 6.3, 8.368], [4.127, 10.575, 15.108], [7.691, 7.498, 8.434], [8.475, 7.011, 10.824], [1.378, 5.684, 6.772], [3.892, 8.785, 11.157], [8.071, 1.313, 15.964], [8.974, 2.566, 9.858], [0.463, 0.481, 10.709], [4.754, 1.205, 6.259], [3.985, 2.627, 6.596], [6.239, 0.542, 10.693], [5.251, 8.823, 10.301], [5.816, 10.239, 8.23], [1.142, 0.468, 6.041], [1.008, 8.787, 16.29], [9.658, 3.0, 8.481], [5.118, 1.662, 12.759], [2.437, 2.69, 6.048], [9.998, 10.637, 13.204], [10.167, 6.987, 8.228], [7.466, 5.816, 11.088], [4.014, 5.054, 9.965], [7.305, 8.914, 13.456], [7.506, 3.908, 5.134], [2.458, 9.205, 10.542], [6.458, 9.813, 9.672], [3.308, 9.922, 7.351], [1.82, 1.284, 12.756], [5.055, 7.336, 6.189], [0.944, 9.612, 10.0], [8.97, 7.888, 9.468], [6.591, 5.509, 9.762], [7.498, 2.268, 11.995], [10.355, 8.476, 10.238], [0.298, 1.044, 12.197], [1.452, 8.335, 6.447], [1.031, 9.946, 8.448], [2.686, 6.217, 9.915], [2.723, 2.81, 10.574], [5.306, 8.948, 5.966], [1.534, 5.563, 10.73], [6.111, 5.972, 12.057], [5.923, 6.235, 5.324], [10.247, 4.506, 8.633], [1.723, 9.815, 7.026], [6.281, 4.722, 5.895], [6.855, 5.044, 7.384], [4.933, 3.802, 5.967], [8.547, 2.899, 7.303], [9.44, 5.187, 6.23], [0.447, 2.175, 7.896], [0.943, 2.064, 6.326], [4.836, 10.209, 6.924], [5.995, 1.91, 11.473], [8.75, 3.035, 11.381], [2.312, 3.749, 18.971], [1.246, 9.979, 17.859], [1.028, 7.105, 23.568], [1.023, 9.547, 23.629], [9.778, 3.159, 23.206], [2.774, 7.154, 21.609], [4.524, 7.104, 23.566], [2.775, 1.907, 21.625], [2.774, 8.4, 23.198], [4.231, 4.838, 18.176], [8.085, 5.954, 19.855], [9.775, 9.879, 21.816], [4.779, 2.948, 18.69], [6.277, 3.159, 23.207], [4.525, 0.714, 20.039], [6.34, 1.938, 19.516], [9.245, 2.093, 15.181], [2.75, 7.38, 19.516], [6.272, 7.158, 21.608], [3.089, 0.801, 17.874], [1.027, 5.742, 22.091], [2.775, 4.625, 21.809], [8.026, 9.547, 23.631], [1.026, 4.304, 23.625], [7.995, 0.647, 19.891], [9.775, 8.403, 23.199], [5.976, 0.688, 17.896], [4.592, 8.389, 19.895], [6.166, 8.641, 17.855], [5.927, 5.804, 17.964], [10.105, 3.918, 18.985], [7.818, 9.898, 18.092], [4.525, 10.994, 22.107], [0.8, 4.546, 16.65], [9.778, 7.155, 21.612], [9.87, 7.681, 19.541], [8.027, 10.995, 22.109], [6.277, 4.63, 21.812], [8.027, 1.862, 23.584], [2.776, 3.157, 23.207], [1.025, 10.994, 22.108], [9.779, 4.625, 21.807], [8.029, 5.741, 22.088], [1.029, 1.86, 23.584], [4.524, 9.545, 23.627], [9.685, 1.983, 19.24], [4.527, 1.859, 23.582], [8.327, 1.524, 17.587], [4.41, 5.868, 19.989], [1.034, 0.977, 19.92], [9.784, 9.498, 18.262], [6.277, 9.883, 21.819], [8.029, 4.304, 23.622], [6.276, 1.911, 21.625], [6.275, 8.401, 23.198], [2.31, 6.509, 15.202], [2.466, 10.329, 13.986], [1.658, 0.923, 15.453], [4.525, 5.741, 22.09], [2.774, 9.88, 21.816], [7.954, 8.422, 19.543], [9.776, 1.906, 21.626], [1.154, 8.686, 19.609], [8.024, 7.107, 23.562], [2.964, 8.763, 17.943], [2.805, 1.97, 19.513], [1.052, 6.075, 20.033], [10.259, 6.504, 17.982], [4.525, 4.302, 23.623], [0.539, 2.477, 15.806], [4.566, 9.763, 18.477], [6.275, 7.151, 19.39], [4.002, 9.379, 12.649], [10.924, 1.581, 17.632], [1.372, 8.612, 13.854], [3.696, 3.984, 16.313], [2.314, 4.826, 15.585], [7.742, 3.274, 19.427], [5.851, 10.368, 13.735], [1.581, 3.685, 14.439], [1.054, 5.011, 18.542], [8.468, 4.869, 16.918], [10.175, 2.612, 12.113], [9.854, 5.737, 16.451], [8.455, 4.688, 18.652], [4.585, 1.861, 16.309], [8.228, 10.145, 15.967], [1.848, 3.821, 12.2], [2.598, 6.043, 17.989], [6.586, 1.595, 15.385], [10.176, 6.904, 15.129], [9.155, 8.978, 14.191]]}, "run_times": ["melt and quench of 2 cells with the learned potential PET-MAD, 64 runs (164 atoms): 1,967 to 5,320 s each on 4 vCPUs (AMD EPYC, Intel Xeon).", "r²SCAN relaxation, 128 runs (164 atoms): 101 to 835 s each on 16 vCPUs (AMD EPYC, Intel Xeon).", "HSE06 single point, 4 runs (164 atoms): 487 to 615 s each on 16 vCPUs (AMD EPYC)."]}